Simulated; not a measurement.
{"formula": "NaMnVO4", "space_group": "Pnma", "property": "phonon spectrum", "method": {"name": "harmonic phonons by finite displacements in r²SCAN+U", "program": "The DFT code for the forces and phonopy 4.13 for the interpolation, with our own scripts for the force constants and sums", "known_error": "In our tests of r²SCAN on magnetic insulators, mostly with a U, the highest optical frequency at Γ, without any longitudinal shift, was typically 1% from the measured one and at worst 35% (17 crystals), and the entropy, which lacks the spins' part, up to 22% too low (4)."}, "notes": ["The force constants are from frozen waves at 8 distinct wavevectors, on a superlattice that is at least 10 Å across.", "Its magnetic state has less symmetry than its space group, as has any distortion that comes with it, which can split modes, and where it makes two kinds of one named point, the softer is listed.", "The LO–TO splitting is from Born charges and ε∞ found by perturbation theory with PBEsol+U, on the crystal as relaxed in PBEsol+U, with a U of 3.9 eV on Mn and 2.4 eV on V, so the longitudinal modes and the highest frequency are less sure than the rest.", "The optical frequencies at Γ are without the shift of the longitudinal modes.", "The sums over the modes are given whether or not the crystal survives to each temperature, and leave out anharmonicity, thermal expansion and the spins' part.", "An instability between the calculated wavevectors could be missed, as could a weak one to a uniform strain.", "The Debye temperature is that of a Debye spectrum with the same mean frequency, and can lie far from the usual one, which rests on the sound waves.", "The dispersion's lines are in the reciprocal axes of the conventional cell, and run from Γ up to the wave that doubles the primitive cell. A point with * is interpolated, which is least sure for the lowest branches, and can make a real mode imaginary. At ζ = 0 the longitudinal modes have their shift for that direction.", "Wavevectors q are in the reciprocal axes of the conventional cell.", "The remaining notes are on the crystal's structure and ground state.", "In our tests on oxides of divalent Mn or Ni, the gap in r²SCAN with a U was mostly too narrow, by up to 1.8 eV.", "r²SCAN+U can choose the wrong magnetic order, or give one to a crystal that really has none."], "structure": {"cell": {"a": 9.549, "b": 6.856, "c": 5.29}, "sites": [["Na", "4c", 0.1472, 0.25, 0.4859], ["Mn", "4a", 0, 0, 0], ["V", "4c", 0.3199, 0.25, 0.9801], ["O", "4c", 0.1375, 0.25, 0.9396], ["O", "4c", 0.3774, 0.25, 0.2911], ["O", "8d", 0.1149, 0.5535, 0.3265]], "relaxed_in": "r²SCAN+U (U = 1.7 eV on Mn and 1 eV on V)", "starting_structure": "a measured one from the Crystallography Open Database"}, "values": {"has_imaginary_modes": false, "highest_frequency_cm-1": 920, "optical_frequencies_at_gamma_cm-1": [60, 61, 61, 73, 82, 82, 98, 100, 114, 117, 118, 124, 133, 137, 143, 148, 155, 160, 161, 167, 177, 179, 180, 184, 186, 193, 197, 201, 209, 213, 218, 223, 224, 226, 235, 241, 252, 255, 256, 278, 284, 304, 304, 304, 308, 328, 331, 346, 346, 354, 362, 363, 368, 373, 378, 386, 388, 388, 409, 414, 419, 422, 431, 435, 440, 722, 736, 750, 757, 760, 773, 776, 822, 826, 848, 855, 857, 866, 878, 886, 905], "highest_longitudinal_frequency_at_gamma_cm-1": 920, "frequencies_at_zone_boundary_cm-1": {"q = (0, 0, 1/2)": [20, 20, 84, 84, 96, 96, 100, 100, 104, 104, 115, 115, 122, 122, 127, 127, 136, 136, 139, 139, 148, 148, 150, 150, 168, 168, 179, 180, 186, 186, 203, 203, 220, 220, 224, 224, 231, 231, 256, 256, 264, 264, 270, 270, 292, 292, 299, 299, 343, 343, 346, 346, 355, 355, 365, 365, 366, 366, 387, 387, 412, 412, 422, 422, 430, 431, 433, 433, 742, 742, 749, 749, 796, 796, 822, 822, 851, 851, 855, 855, 874, 874, 913, 913], "q = (1/2, 0, 1/2)": [30, 30, 87, 87, 90, 90, 99, 99, 104, 104, 105, 105, 125, 125, 130, 130, 130, 130, 141, 141, 144, 144, 156, 156, 166, 166, 172, 172, 199, 199, 207, 207, 207, 207, 230, 230, 241, 241, 253, 253, 265, 265, 270, 270, 292, 292, 299, 299, 330, 330, 336, 336, 358, 358, 372, 372, 374, 374, 382, 382, 418, 418, 424, 424, 426, 426, 435, 435, 736, 736, 750, 750, 800, 800, 821, 821, 851, 851, 855, 855, 875, 875, 913, 913], "q = (1/2, 0, 0)": [48, 48, 53, 53, 64, 64, 85, 85, 97, 97, 114, 114, 125, 125, 126, 126, 147, 147, 148, 148, 148, 148, 166, 166, 169, 169, 181, 181, 203, 203, 214, 214, 219, 219, 224, 224, 233, 233, 245, 245, 256, 256, 298, 298, 302, 302, 309, 309, 332, 332, 343, 343, 355, 355, 365, 365, 378, 378, 390, 390, 400, 400, 414, 414, 427, 427, 440, 440, 739, 739, 757, 757, 774, 774, 824, 824, 834, 834, 860, 860, 871, 871, 911, 911], "q = (0, 1/2, 0)": [66, 66, 70, 70, 83, 83, 88, 88, 101, 101, 117, 117, 130, 130, 134, 134, 145, 145, 156, 156, 166, 166, 173, 173, 180, 180, 192, 192, 202, 202, 217, 217, 222, 222, 232, 232, 234, 234, 236, 236, 254, 254, 262, 262, 281, 281, 290, 290, 339, 339, 344, 344, 356, 356, 358, 358, 371, 371, 385, 385, 408, 408, 428, 428, 433, 433, 437, 437, 729, 729, 754, 755, 766, 766, 790, 790, 857, 857, 861, 861, 890, 890, 911, 911], "q = (1/2, 1/2, 0)": [76, 76, 76, 76, 87, 87, 87, 87, 107, 107, 107, 107, 129, 129, 129, 129, 156, 156, 156, 156, 174, 174, 174, 174, 187, 187, 187, 187, 207, 207, 207, 207, 221, 221, 221, 221, 232, 232, 232, 232, 258, 258, 258, 258, 288, 288, 288, 288, 339, 339, 339, 339, 361, 361, 361, 361, 373, 373, 373, 373, 419, 419, 420, 420, 435, 435, 435, 435, 750, 750, 750, 750, 773, 773, 773, 773, 860, 860, 860, 860, 898, 898, 898, 898], "q = (0, 1/2, 1/2)": [78, 78, 88, 88, 98, 98, 105, 105, 107, 107, 115, 115, 127, 127, 131, 131, 143, 143, 149, 149, 153, 153, 160, 160, 172, 173, 177, 177, 201, 201, 215, 215, 217, 217, 224, 224, 231, 231, 240, 240, 246, 246, 260, 260, 277, 278, 289, 289, 348, 348, 349, 349, 366, 366, 368, 368, 371, 371, 384, 385, 404, 405, 419, 419, 426, 426, 433, 433, 739, 740, 743, 743, 804, 804, 812, 813, 853, 853, 864, 864, 879, 879, 905, 905], "q = (1/2, 1/2, 1/2)": [82, 82, 82, 82, 86, 86, 86, 86, 115, 115, 115, 115, 126, 126, 126, 126, 148, 148, 148, 148, 156, 156, 156, 156, 188, 188, 188, 188, 207, 207, 207, 207, 223, 223, 223, 223, 239, 239, 239, 239, 250, 250, 250, 250, 273, 273, 273, 273, 348, 348, 348, 348, 361, 361, 361, 361, 384, 384, 384, 384, 416, 416, 417, 417, 428, 428, 428, 428, 742, 742, 742, 742, 808, 808, 808, 808, 854, 854, 854, 854, 896, 896, 896, 896]}, "dispersion_cm-1": {"(ζ, 0, 0)": {"ζ = 0": [0, 0, 0, 60, 61, 71, 73, 82, 82, 98, 100, 114, 117, 124, 128, 133, 137, 148, 155, 160, 161, 164, 167, 177, 179, 180, 186, 186, 193, 197, 201, 209, 213, 223, 224, 226, 235, 240, 244, 252, 255, 256, 278, 304, 304, 304, 308, 313, 328, 331, 346, 346, 354, 362, 363, 368, 373, 378, 386, 388, 388, 409, 414, 419, 422, 431, 440, 441, 722, 750, 757, 760, 771, 776, 822, 825, 826, 848, 855, 857, 866, 878, 905, 914], "ζ = 1/4*": [26, 30, 56, 59, 62, 67, 69, 83, 87, 99, 105, 113, 121, 122, 131, 136, 139, 143, 150, 156, 160, 164, 166, 170, 171, 171, 182, 187, 194, 203, 207, 213, 215, 217, 220, 228, 235, 239, 247, 247, 256, 256, 284, 302, 303, 306, 309, 310, 331, 331, 345, 346, 348, 363, 364, 366, 374, 383, 386, 389, 390, 410, 411, 417, 423, 430, 440, 441, 728, 748, 756, 759, 772, 775, 822, 825, 828, 842, 857, 863, 864, 876, 907, 913], "ζ = 1/2": [48, 48, 53, 53, 64, 64, 85, 85, 97, 97, 114, 114, 125, 125, 126, 126, 147, 147, 148, 148, 148, 148, 166, 166, 169, 169, 181, 181, 203, 203, 214, 214, 219, 219, 224, 224, 233, 233, 245, 245, 256, 256, 298, 298, 302, 302, 309, 309, 332, 332, 343, 343, 355, 355, 365, 365, 378, 378, 390, 390, 400, 400, 414, 414, 427, 427, 440, 440, 739, 739, 757, 757, 774, 774, 824, 824, 834, 834, 860, 860, 871, 871, 911, 911]}, "(0, ζ, 0)": {"ζ = 0": [0, 0, 0, 60, 61, 73, 82, 82, 89, 98, 100, 114, 117, 118, 124, 133, 137, 143, 148, 155, 160, 161, 174, 177, 179, 180, 184, 188, 193, 197, 201, 209, 213, 218, 223, 224, 226, 235, 241, 252, 256, 278, 284, 294, 304, 304, 304, 309, 328, 331, 346, 346, 360, 362, 363, 368, 373, 378, 386, 388, 388, 414, 419, 422, 422, 431, 435, 440, 722, 736, 750, 757, 760, 773, 776, 822, 848, 855, 857, 866, 878, 886, 905, 918], "ζ = 1/4*": [32, 37, 67, 68, 70, 86, 89, 94, 104, 109, 110, 111, 116, 117, 123, 126, 134, 148, 153, 160, 161, 169, 172, 175, 176, 180, 183, 187, 196, 202, 207, 207, 211, 224, 228, 231, 232, 236, 238, 251, 258, 265, 275, 280, 290, 295, 296, 298, 336, 338, 340, 345, 356, 360, 362, 366, 368, 381, 382, 386, 393, 416, 419, 424, 431, 431, 437, 439, 724, 734, 752, 756, 761, 771, 777, 810, 852, 856, 859, 869, 873, 898, 902, 917], "ζ = 1/2": [66, 66, 70, 70, 83, 83, 88, 88, 101, 101, 117, 117, 130, 130, 134, 134, 145, 145, 156, 156, 166, 166, 173, 173, 180, 180, 192, 192, 202, 202, 217, 217, 222, 222, 232, 232, 234, 234, 236, 236, 254, 254, 262, 262, 281, 281, 290, 290, 339, 339, 344, 344, 356, 356, 358, 358, 371, 371, 385, 385, 408, 408, 428, 428, 433, 433, 437, 437, 729, 729, 754, 755, 766, 766, 790, 790, 857, 857, 861, 861, 890, 890, 911, 911]}, "(0, 0, ζ)": {"ζ = 0": [0, 0, 0, 60, 61, 61, 73, 82, 82, 100, 110, 114, 117, 118, 124, 133, 137, 143, 148, 155, 160, 161, 167, 177, 179, 184, 186, 192, 196, 197, 209, 212, 213, 218, 224, 226, 235, 237, 241, 252, 255, 256, 284, 302, 304, 304, 304, 308, 328, 331, 346, 346, 354, 362, 363, 368, 373, 378, 386, 388, 392, 409, 414, 419, 422, 431, 435, 449, 722, 736, 757, 760, 763, 773, 820, 822, 826, 848, 855, 857, 878, 886, 905, 920], "ζ = 1/4*": [20, 40, 51, 67, 81, 87, 89, 89, 101, 103, 105, 105, 113, 122, 126, 136, 138, 141, 142, 150, 153, 160, 166, 169, 172, 172, 175, 176, 193, 196, 199, 201, 217, 224, 226, 230, 231, 236, 245, 251, 258, 266, 280, 287, 297, 298, 302, 302, 336, 340, 344, 346, 351, 358, 364, 370, 371, 372, 387, 390, 394, 412, 423, 423, 425, 426, 431, 442, 730, 739, 748, 767, 777, 788, 820, 821, 834, 850, 856, 862, 871, 881, 908, 918], "ζ = 1/2": [20, 20, 84, 84, 96, 96, 100, 100, 104, 104, 115, 115, 122, 122, 127, 127, 136, 136, 139, 139, 148, 148, 150, 150, 168, 168, 179, 180, 186, 186, 203, 203, 220, 220, 224, 224, 231, 231, 256, 256, 264, 264, 270, 270, 292, 292, 299, 299, 343, 343, 346, 346, 355, 355, 365, 365, 366, 366, 387, 387, 412, 412, 422, 422, 430, 431, 433, 433, 742, 742, 749, 749, 796, 796, 822, 822, 851, 851, 855, 855, 874, 874, 913, 913]}}, "density_of_states": {"bin_width_cm-1": 50, "percent_of_modes": [1, 9, 13, 13, 12, 9, 5, 10, 9, 0, 0, 0, 0, 0, 3, 4, 3, 6, 2]}, "mean_frequency_cm-1": 348, "mean_frequency_by_element_cm-1": {"Na": 186, "Mn": 172, "V": 418, "O": 415}, "debye_temperature_of_the_mean_frequency_K": 668, "widest_gap_cm-1": 273, "branch_groups": [{"branches": 48, "range_cm-1": [0, 313], "kinetic_energy_percent": {"O": 40, "Na": 24, "Mn": 23, "V": 12}}, {"branches": 20, "range_cm-1": [328, 449], "kinetic_energy_percent": {"O": 84, "V": 10}}, {"branches": 16, "range_cm-1": [722, 920], "kinetic_energy_percent": {"O": 75, "V": 25}}], "zero_point_energy_meV_per_atom": 64.8, "vibrational_free_energy_meV_per_atom": {"50 K": 65, "100 K": 63, "200 K": 51, "298 K": 33, "600 K": -62, "1000 K": -242}, "vibrational_entropy_J_per_K_mol_atoms": {"50 K": 1.7, "100 K": 6.1, "200 K": 15.0, "298 K": 22.1, "600 K": 37.0, "1000 K": 49.1}, "isochoric_heat_capacity_J_per_K_mol_atoms": {"50 K": 3.7, "100 K": 9.4, "200 K": 16.1, "298 K": 19.3, "600 K": 23.0, "1000 K": 24.2}, "isochoric_specific_heat_at_298_K_J_per_g_K": 0.7, "mean_on_site_force_constant_N_per_m": {"Na": 55, "Mn": 125, "V": 789, "O": 225}, "rms_displacement_along_one_axis_at_298_K_Å": {"Na": 0.131, "Mn": 0.112, "V": 0.078, "O": 0.11}, "rms_displacement_along_one_axis_at_0_K_Å": {"Na": 0.069, "Mn": 0.05, "V": 0.039, "O": 0.063}, "rms_displacement_by_axis_at_298_K_Å": {"Na": {"a": 0.153, "b": 0.123, "c": 0.116}, "Mn": {"a": 0.108, "b": 0.121, "c": 0.106}, "V": {"a": 0.072, "b": 0.088, "c": 0.074}, "O": {"a": 0.112, "b": 0.112, "c": 0.104}}}, "ground_state": {"method": "r²SCAN+U", "program": "dft", "energy_above_hull_meV_per_atom": 0, "magnetic_order": "antiferromagnetic"}, "notes_on_the_results": {"notes": ["The zone's boundary is listed only where a wave doubles the cell. The softest mode there has 52% of its kinetic energy on Mn, 24% on O, 13% on Na and 11% on V.", "The forces are those of its calculated antiferromagnetic order at 0 K."]}, "run_times": {"this_property": ["r²SCAN+U single point, 210 runs (spin-polarised): from 55 s (56 atoms, 32 k-points) to 4.8 min (112 atoms, 16 k-points) on 16 vCPUs (AMD EPYC), summing to 8.4 h.", "PBEsol+U single point, 2 runs (56 atoms, spin-polarised): 18 s (16 k-points) and 58 s (60 k-points) on 16 vCPUs (AMD EPYC).", "PBEsol+U relaxation (56 atoms, 16 k-points, spin-polarised, 5 steps): 43 s on 16 vCPUs (AMD EPYC).", "PBEsol+U single point with band energies, 3 runs (56 atoms, 60 k-points, spin-polarised): from 74 s (bands at 21 k-points) to 1.8 min (bands at 41 k-points) on 16 vCPUs (AMD EPYC), summing to 4.3 min.", "PBEsol+U DFPT permittivity and Born charges with their ground state (56 atoms, 24 k-points, further k-points of its own for the field's response, spin-polarised): 2.4 min on 16 vCPUs (AMD EPYC).", "phonopy, phonon spectrum and thermal properties from given force constants (28 atoms): 6 s on 4 vCPUs (AMD EPYC).", "phonopy, phonon density of states from given force constants (28 atoms): 3 s on 4 vCPUs (AMD EPYC).", "phonopy, phonon dispersion from given force constants (28 atoms): 2 s on 4 vCPUs (AMD EPYC).", "Together these used 137 vCPU-hours."]}}